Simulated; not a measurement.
{"formula": "Mn2SiO4", "space_group": "Pnma", "property": "relaxed structure and ground state", "method": {"name": "r²SCAN", "program": "dft", "in_general": "The crystal is relaxed with density functional theory in a plane-wave PAW code, using r²SCAN, a meta-GGA functional, with spin. DFT starts from a learned potential's guess (PET-MAD or PET-OMat) where that lies near the starting structure, and from the starting structure too where the guess goes far. A few collinear magnetic orders are tried wherever a moment survives, and the relaxation keeps the starting symmetry unless such an order lowers it. All this is at 0 K, for perfectly ordered crystals, without zero-point energy, spin–orbit coupling, a Hubbard U or long-range dispersion forces."}, "values": {"volume_Å3_per_atom": 11.5, "density_g_per_cm3": 4.17, "formation_energy_eV_per_atom": -2.415, "cohesive_energy_eV_per_atom": 5.63, "band_gap_eV": 2.27, "least_direct_gap_eV": 2.28, "magnetic_order": "antiferromagnetic", "net_spin_moment_μB_per_formula_unit": 0.0, "largest_atomic_spin_moment_μB": 4.21}, "structure": {"cell": {"a": 10.53, "b": 6.249, "c": 4.891}, "sites": [["Mn", "4a", 0, 0, 0], ["Mn", "4c", 0.2183, 0.25, 0.4847], ["Si", "4c", 0.4031, 0.25, 0.9266], ["O", "4c", 0.0474, 0.25, 0.7111], ["O", "4c", 0.4063, 0.25, 0.2579], ["O", "8d", 0.1644, 0.5406, 0.286]], "relaxed_in": "r²SCAN", "starting_structure": "a measured one from the Crystallography Open Database", "before_relaxation": {"space_group": "Pnma", "cell": {"a": 10.6, "b": 6.258, "c": 4.903}, "sites": [["Mn", "4a", 0, 0, 0], ["Mn", "4c", 0.2197, 0.25, 0.488], ["Si", "4c", 0.4034, 0.25, 0.9275], ["O", "4c", 0.044, 0.25, 0.711], ["O", "4c", 0.4069, 0.25, 0.2577], ["O", "8d", 0.1636, 0.5417, 0.2874]]}}, "measured": ["Measured at an unlisted temperature: a = 10.600 Å, b = 6.258 Å and c = 4.903 Å (Yamazaki and Toraya, Journal of Applied Crystallography, 1999; COD 9015849). The relaxed volume is 1.1% smaller. In the measured cell, the relaxed fractional coordinates put every atom within 0.04 Å of its measured place."], "notes_on_the_results": {"notes": ["Relaxed Mn₂SiO₄: space group Pnma, 28 atoms in the primitive cell, 11.50 Å³ per atom, 4.17 g/cm³", "Neighbours: Mn1 has 6 O (2 at 2.16, 2 at 2.19 and 2 at 2.24 Å) [MnO₆ octahedron, angles 72 to 108°]. Mn2 has 6 O at 2.11 to 2.33 Å [MnO₆ octahedron, uneven bonds, angles 68 to 116°]. Si has 4 O (1 at 1.62, 2 at 1.64 and 1 at 1.66 Å) [SiO₄ tetrahedron, angles 103 to 115°]. O1 has 1 Si at 1.66 Å and 3 Mn (1 at 2.11 and 2 at 2.16 Å). O2 has 1 Si at 1.62 Å and 3 Mn (2 at 2.19 and 1 at 2.27 Å). O3 has 1 Si at 1.64 Å and 3 Mn (1 at 2.14, 1 at 2.24 and 1 at 2.33 Å). The shortest Mn–Si distance is 2.80 Å, Mn–Mn 3.12 Å and Si–Si 3.80 Å.", "Formation energy: −2.415 eV per atom, from antiferromagnetic δ-Mn (space group Im-3m, lower in r²SCAN than its usual form), Si (space group Fd-3m) and O₂ molecules.", "Cohesive energy: 5.63 eV per atom, from free atoms. The elements' own are Mn 3.23, Si 4.67, O 2.84. The calculated values leave out spin–orbit coupling.", "Magnetism: antiferromagnetic, with no net moment. Spins are parallel out to 3.35 Å, and opposed in all of the Mn1–Mn2 pairs at 3.65 Å and in all at 3.75 Å. The spins form alternating (001) layers, 2.4 Å apart. The moments within atomic spheres, whose radii are about 0.4 of each atom's shortest bond and so grow with it, are Mn1 ±4.21, Mn2 ±4.17, O1 ±0.04, O2 ±0.08 μB.", "This is the lowest state found from 37 collinear starts. On the structure relaxed from parallel spins, rougher runs with fewer k-points give the states these energies in meV per Mn, by the share of pairs that are opposed: this order (none of Mn1–Mn1 at 3.13 Å and all of Mn1–Mn2 at 3.68 Å), −37; half of Mn1–Mn1 at 3.13 Å and 3/4 of Mn1–Mn2 at 3.68 Å, −35; all of Mn1–Mn1 at 3.13 Å, half of Mn1–Mn2 at 3.68 Å, all of Mn1–Mn1 at 5.81 Å and all at 5.83 Å, −34; parallel, 0. With each relaxed and with the full k-points, this state lies 38 meV per Mn below parallel spins. The list leaves out further states, from −34 up.", "Band gap (r²SCAN): 2.27 eV, indirect, from the zone-boundary point k = (0, 0, 0.5) to Γ. The least direct gap is 2.28 eV, at Γ. Here k is in the reciprocal axes of the conventional cell."]}, "run_times": {"this_calculation": ["The learned potential PET-OMat, first guess at the structure, which DFT may not use (28 atoms): 11 s on 4 vCPUs (Intel Xeon).", "r²SCAN single point, 23 runs (spin-polarised): from 16 s (28 atoms, 16 k-points, light settings) to 68 s (28 atoms, 36 k-points) on 4 vCPUs, summing to 13 min.", "r²SCAN single point, 18 runs (spin-polarised): from 6 s (28 atoms, 16 k-points, light settings) to 45 s (28 atoms, 120 k-points) on 16 vCPUs, summing to 4.7 min.", "r²SCAN relaxation, 3 runs (28 atoms, 36 k-points, spin-polarised, 6 steps): 39 s to 1.7 min each on 16 vCPUs, summing to 3.5 min.", "r²SCAN single point with band energies, 3 runs (28 atoms, 120 k-points, spin-polarised): from 27 s (bands at 15 k-points) to 59 s (bands at 40 k-points) on 16 vCPUs (AMD EPYC), summing to 2.1 min.", "Together these used 3.6 vCPU-hours."]}}